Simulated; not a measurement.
{"formula": "ScZr2As3", "space_group": "C2/m", "property": "plasma frequency and Fermi velocity", "method": {"name": "r²SCAN", "program": "The DFT code and BoltzTraP2 26.3.1", "known_error": "In our tests on 28 metals, its plasma frequencies missed the measured ones by 13% in the median and were mostly too high, most of all in the magnets Fe and FeSn, at 1.7 and 2.6 times the measured."}, "notes": ["BoltzTraP2 interpolated the bands from 15202 irreducible k-points. The sums over the Fermi surface are at 300 K, without spin–orbit coupling. The plasma frequency is Drude's, unscreened. All electrons are taken to have one mean free path λ, which isn't calculated. Correlations that make electrons heavier are left out."], "structure": {"cell": {"a": 14.672, "b": 3.852, "c": 9.341, "beta": 107.24}, "sites": [["Sc", "2a", 0, 0, 0], ["Sc", "2d", 0, 0.5, 0.5], ["Zr", "4i", 0.1693, 0, 0.8368], ["Zr", "4i", 0.3313, 0, 0.6643], ["As", "4i", 0.0278, 0, 0.3048], ["As", "4i", 0.3065, 0, 0.3611], ["As", "4i", 0.3619, 0, 0.9724]], "relaxed_in": "r²SCAN", "starting_structure": "a calculated one from the Alexandria database"}, "values": {"plasma_frequency_eV": 2.72, "rms_fermi_velocity_1e5_m_per_s": 4.13, "resistivity_times_mean_free_path_1e-16_ohm_m2": 28.7, "lowest_plasma_frequency_eV": 2.28, "highest_plasma_frequency_eV": 3.16, "resistivity_times_mean_free_path_along_best_axis_1e-16_ohm_m2": 22.1, "resistivity_times_mean_free_path_along_worst_axis_1e-16_ohm_m2": 39.6}, "ground_state": {"method": "r²SCAN", "program": "dft", "energy_above_hull_meV_per_atom": 63, "magnetic_order": "none"}, "notes_on_the_results": {"notes": ["The plasma frequency is 3.16 eV at 8° from [10−1], 2.66 along b and 2.28 at 18° from [101], with a root mean square of 2.72. On their own k-mesh, these sums have 0.35 states per eV and atom at the Fermi level.", "The resistivity times λ is 22.1 × 10⁻¹⁶ Ω m² at 8° from [10−1], 29.6 along b and 39.6 at 18° from [101], with a harmonic mean of 28.7."]}, "run_times": {"this_property": ["r²SCAN single point with band energies, 25 runs (12 atoms, 200 k-points): from 11 s (bands at 86 k-points) to 55 s (bands at 1,382 k-points) on 16 vCPUs, summing to 16 min.", "BoltzTraP2, band interpolation and Boltzmann transport, 4 runs (12 atoms, 9 bands): from 3 s (86 irreducible k-points) to 17 s (1,815 irreducible k-points) on 4 vCPUs (AMD EPYC), summing to 27 s.", "BoltzTraP2, band interpolation and Boltzmann transport, 2 runs (12 atoms, 9 bands): 98 s (5,237 irreducible k-points) and 14 min (15,202 irreducible k-points) on 32 vCPUs (AMD EPYC).", "Together these used 13 vCPU-hours."]}}